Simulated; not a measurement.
{"formula": "SrNi", "space_group": "R-3m", "property": "electric field gradients and quadrupole couplings", "method": {"name": "r²SCAN+rVV10", "program": "our DFT code", "known_error": "In our tests on 74 crystals, none a known magnet or with a U, 83 quadrupole couplings lay typically 10% from the measured ones, but small ones can be far off, and in four salts with nearly degenerate d orbitals Fe's Mössbauer splittings were mostly 1.6 to 3 times too large."}, "notes": ["The gradients are for atoms at rest. Vzz is the tensor's principal value of largest size. A coupling is the size of eQVzz/h, for the isotope's tabulated quadrupole moment Q (Stone, IAEA, INDC(NDS)-0833, 2021).", "The gradient at Ni is less sure than the known error says. In our repeats of gradients over 0.3 × 10²¹ V/m² that passed our other checks, our DFT code's and VASP's sizes differed by over a quarter at 17 of 48 sites of Ni and 12 of 44 of Ir, against 4% of all others.", "The gradients are those of the magnetic state, whose order, uneven filling of the orbitals or slight distortion can give a site a gradient or an asymmetry that the structure's symmetry forbids. Where it makes a site's atoms differ, the largest is given. An NQR line leaves out the hyperfine field of that order, which would split it."], "caution": "Some of these results are doubtful; see the notes after them.", "values": {"sites": {"Sr": {"Vzz_1e21_V_per_m2": -3.69, "asymmetry": 0.0, "isotope": "87Sr", "quadrupole_coupling_size_MHz": 27.2, "highest_NQR_line_MHz": 4.53}, "Ni": {"Vzz_1e21_V_per_m2": -2.57, "asymmetry": 0.0, "Vzz_axis": "along c", "isotope": "61Ni", "quadrupole_coupling_size_MHz": 10.1, "highest_NQR_line_MHz": 5.04}}}, "structure": {"cell": {"a": 4.052, "c": 23.732}, "sites": [["Sr", "6c", 0, 0, 0.0844], ["Ni", "6c", 0, 0, 0.3332]], "relaxed_in": "r²SCAN+rVV10", "starting_structure": "a calculated one from the Alexandria database"}, "ground_state": {"method": "r²SCAN+rVV10", "program": "our DFT code", "energy_above_hull_meV_per_atom": 8, "magnetic_order": "antiferromagnetic", "kind_of_order_is_decided_in_this_method": false}, "notes_on_the_results": {"notes": ["By Löwdin's projections, Ni's d orbitals hold 8.92 electrons, and dxy + dx²−y² − (dxz + dyz)/2 − dz² is −0.20, with z along the axis of Vzz. These counts move charge from anions to cations, so they compare only between sites with like neighbours, and to about 0.03 electron. A positive imbalance makes Vzz more positive, but uneven p orbitals, which aren't counted, often outweigh it.", "At Sr, a coarser mesh of k-points may change the gradient by up to a quarter, or by 0.04 × 10²¹ V/m² where it is small.", "The remaining notes are on the crystal's structure and ground state.", "The magnetic order is undecided, since the lowest states are too close to rank with confidence. DFT often gives a metal weak moments that the real one lacks, so this one's may not be real."]}, "run_times": {"this_property": ["Our DFT code, r²SCAN+rVV10 single point with electric field gradients, 2 runs (8 atoms, spin-polarised): 41 s (1,024 k-points) and 88 s (2,000 k-points) on 16 vCPUs (Intel Xeon).", "Our DFT code, r²SCAN+rVV10 single point (8 atoms, 1,024 k-points, spin-polarised): 49 s on 16 vCPUs (Intel Xeon).", "Together these used 47 vCPU-minutes."]}}